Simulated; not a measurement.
{"formula": "Cs2RbTbCl6", "space_group": "P2_1/c", "property": "effective masses", "method": {"name": "r²SCAN+rVV10 without spin–orbit coupling or phonons, as the bare bands' conductivity masses, averaged over each edge's carriers at 300 K", "program": "Our DFT code and BoltzTraP2 26.3.1"}, "notes": ["A carrier's mass is the harmonic mean over directions.", "The distance to the next band is the least at one k-point, among the states within 0.1 eV of the edge.", "A density-of-states mass gives the effective density of states at 300 K, and can lie under the conductivity mass where a band isn't parabolic.", "Real 4f levels, which are left out, can lie within the gap, and then take the place of a band edge.", "Spin–orbit coupling splits a degenerate valence top, and can make the holes' density-of-states mass lighter.", "Values are capped at 50 mₑ. A heavier mass is only rough, and the interpolation's noise can make it far too light.", "Coordinates of k are in the reciprocal axes of the conventional cell.", "The remaining notes are on the crystal's structure and ground state.", "Tb is calculated as trivalent, with its 4f electrons held in the core, so their moment and levels are left out. Its PAW file is pslibrary's, regenerated with an added f projector that was set by agreement with VASP.", "The gap in r²SCAN+rVV10 is usually too narrow, but the 4f levels that are left out, above all Pr's and Tb's, can really lie inside a wide gap, and make the real one narrower still."], "caution": "Some of these results are doubtful; see the notes after them.", "values": {"electron_mass_mₑ": 3.1, "electron_masses_by_direction_mₑ": {"at 4° from the normal to the ab plane": 2.3, "along b": 3.2, "at 4° from a": 4.7}, "electron_density_of_states_mass_mₑ": 3.1, "effective_density_of_conduction_states_at_300_K_per_cm3": 1.3e+20, "conduction_bottom_at": "Γ", "distance_to_the_next_conduction_band_eV": 0.0, "hole_mass_mₑ": 18, "hole_masses_by_direction_mₑ": {"along b": 9.6, "along a": 21, "normal to the ab plane": "over 50"}, "hole_density_of_states_mass_mₑ": 15, "effective_density_of_valence_states_at_300_K_per_cm3": 1.5e+21, "valence_top_at": "zone-boundary point k = (0, 0.5, 0.5)", "distance_to_the_next_valence_band_eV": 0.0}, "structure": {"cell": {"a": 7.675, "b": 8.198, "c": 13.578, "beta": 123.94}, "sites": [["Cs", "4e", 0.229, 0.0658, 0.7511], ["Rb", "2a", 0, 0, 0], ["Tb", "2d", 0.5, 0, 0.5], ["Cl", "4e", 0.1772, 0.1731, 0.4628], ["Cl", "4e", 0.2865, 0.7253, 0.4573], ["Cl", "4e", 0.3514, 0.0213, 0.272]], "relaxed_in": "r²SCAN+rVV10", "starting_structure": "a calculated one from the Alexandria database"}, "ground_state": {"method": "r²SCAN+rVV10", "program": "our DFT code", "energy_above_hull_meV_per_atom": 15, "magnetic_order_without_4f_moments": "none"}, "notes_on_the_results": {"notes": ["Holes, whose edge lies at the zone-boundary point k = (0, 0.5, 0.5): 9.55 mₑ along b, 20.6 along a and 82 normal to the ab plane, with a harmonic mean of 18.1. Their density-of-states mass, with all bands and valleys, is 15.0 mₑ. Two bands meet at the edge, to within 5 meV."], "on_the_method": {"known_error": "We have no test on bands as narrow as its electrons' and holes', whose masses depend strongly on the functional, and whose real carriers often hop as small polarons."}}, "run_times": {"this_property": ["Our DFT code, r²SCAN+rVV10 single point with band energies, 5 runs (20 atoms, 18 k-points): from 15 s (bands at 25 k-points) to 2.7 min (bands at 257 k-points) on 16 vCPUs (Intel Xeon), summing to 6.3 min.", "Our DFT code, r²SCAN+rVV10 single point with band energies (20 atoms, 18 k-points, bands at 1 k-point): 28 s on 4 vCPUs (Intel Xeon).", "BoltzTraP2, band interpolation and Boltzmann transport (20 atoms, 25 bands, 428 irreducible k-points): 5 s on 4 vCPUs (AMD EPYC).", "Together these used 1.7 vCPU-hours."]}}